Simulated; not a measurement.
{"formula": "CaGe3Se4", "space_group": "Pm", "property": "refractive index and optical absorption", "method": {"name": "r²SCAN by independent particles, moved to HSE06's gap, without excitons, local fields, phonons or spin–orbit coupling", "program": "dft", "known_error": "In our tests on 54 crystals with direct gaps over 1.2 eV, it missed the refractive index measured below the gap by 3% on average, while Abbe numbers were about a quarter too high, and absorption near the edge was often only half the measured."}, "notes": ["Coordinates of k are in the reciprocal axes of the conventional cell."], "caution": "Some of these results are doubtful; see the notes after them.", "values": {"refractive_index_at_long_wavelengths": 3.69, "electronic_permittivity": 13.6, "refractive_index_at_589_nm": 4.41, "refractive_index_at_589_nm_by_polarisation": {"at 45° from c": 4.08, "at 44° from a": 4.36, "along b": 4.78}, "birefringence_at_long_wavelengths": 0.498, "birefringence_at_589_nm": 0.701, "abbe_number": null, "onset_of_direct_absorption_at_1_per_μm_eV": 1.06, "onset_above_band_gap_eV": 0.08, "onset_of_direct_absorption_at_10_per_μm_eV": 1.58, "direct_absorption_at_589_nm_per_μm": 21, "efficiency_of_an_ideal_solar_cell_0.5_μm_thick_by_direct_absorption_percent": 28.5}, "structure": {"cell": {"a": 4.253, "b": 3.983, "c": 11.694, "beta": 91.4}, "sites": [["Ca", "1a", 0, 0, 0], ["Ge", "1a", 0.0261, 0, 0.5026], ["Ge", "1b", 0.48, 0.5, 0.2362], ["Ge", "1b", 0.5051, 0.5, 0.734], ["Se", "1a", 0.083, 0, 0.2521], ["Se", "1a", 0.91, 0, 0.7411], ["Se", "1b", 0.4238, 0.5, 0.5156], ["Se", "1b", 0.4975, 0.5, 0.0136]], "relaxed_in": "r²SCAN", "starting_structure": "a calculated one, made by putting other elements into a structure from the Materials Project or the Crystallography Open Database and relaxing it with the learned potential PET-OMat"}, "ground_state": {"method": "r²SCAN", "program": "dft", "energy_above_hull_meV_per_atom": 72, "magnetic_order": "none"}, "notes_on_the_results": {"notes": ["Every transition is moved up by 0.18 eV, which makes the least direct gap 1.01 eV, as in HSE06. The band gap in HSE06 is 0.98 eV, and without phonons nothing is absorbed between the two.", "The transition across r²SCAN's least direct gap, at the zone-boundary point k = (0.5, 0, 0), is allowed: its Kane energy 2|p|²/m is 2.06 eV, as a mean over polarisations.", "Some polarisation reaches 1 per μm at 1.01 eV, and at 1.28 eV all of them do, a spread of 0.26 eV. The first polarisation lies at 7° from a and the last nearly perpendicular to the ab plane, 88° apart.", "Up to 8 eV, the mean ε₂, smoothed by 0.1 eV, has peaks of 18 at 2.9 eV and 17 at 3.9 eV.", "Light of 589 nm lies above the direct gap, so the index there is the real part of a complex one, which we haven't tested and which can change fast with the wavelength. The mean index rises by 0.2165 from 656 to 486 nm, for an Abbe number of 15.7, which doesn't count, since the crystal absorbs at or near those wavelengths.", "Sunlight (AM1.5G) offers 49.4 mA/cm² above the band gap of 0.98 eV, of which a film 500 nm thick on a mirror, with no reflection at its front, absorbs 44.9. With only the radiative loss of a perfect absorber with that gap, a film's efficiency would be 28.5%.", "The onsets share the error of HSE06's gap. In our tests on 27 semiconductors to which it gave under 1 eV, HSE06 missed the measured gap by 0.2 eV on average.", "The remaining notes are on the crystal's structure and ground state.", "At its size, the gap in r²SCAN is typically 20 to 40% too narrow, by our tests, and can be under half the real one."]}, "run_times": {"this_property": ["HSE06 single point with band energies (8 atoms, 105 k-points, bands at 6 k-points): 34 s on 16 vCPUs (AMD EPYC).", "r²SCAN single point with independent-particle optics (8 atoms, 100 k-points, 50-point k-mesh for the optics, 100 bands, k·p interpolation between the k-points): 44 s on 4 vCPUs (AMD EPYC).", "r²SCAN single point with independent-particle optics (8 atoms, 100 k-points, 1 k-point for the optics, 18 empty bands): 23 s on 4 vCPUs (AMD EPYC).", "Together these used 14 vCPU-minutes."]}}